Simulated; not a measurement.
{"formula": "In4GeS3", "space_group": "Pmmn", "property": "lattice thermal conductivity", "of": {"temperature_K": 300}, "method": {"name": "harmonic phonons by finite displacements in r²SCAN+rVV10", "program": "Our DFT code for the forces and phonopy 4.13 for the interpolation, with our own scripts for the force constants and sums", "known_error": "In our tests of r²SCAN, 11 of 136 crystals with a measured structure had an imaginary mode, and in 7 crystals whose lowest mode was at 20i to 73i cm⁻¹, VASP's lay within 9 cm⁻¹ of it."}, "notes": ["The electrons are smeared by 0.15 eV, which weakens any anomaly that comes from the Fermi surface.", "In a metal an imaginary mode can depend on the functional: in our test on a compound without moments, one of about 70i cm⁻¹ in r²SCAN was a real 75 in PBEsol.", "The k-points can move a metal's low modes far: in our tests a denser mesh raised one by half in one metal, and made a large imaginary one real in another.", "Wavevectors q are in the reciprocal axes of the conventional cell."], "values": {"conductivity_W_per_m_K": null}, "structure": {"origin_choice": 2, "cell": {"a": 5.562, "b": 8.471, "c": 8.628}, "sites": [["In", "2a", 0.25, 0.25, 0.1874], ["In", "2b", 0.25, 0.75, 0.1285], ["In", "4e", 0.25, 0.0239, 0.6604], ["Ge", "2a", 0.25, 0.25, 0.8748], ["S", "2b", 0.25, 0.75, 0.7927], ["S", "4e", 0.25, -0.0035, 0.3605]], "relaxed_in": "r²SCAN+rVV10", "starting_structure": "a calculated one from the Alexandria database"}, "ground_state": {"method": "r²SCAN+rVV10", "program": "our DFT code", "energy_above_hull_meV_per_atom": 125, "magnetic_order": "none"}, "notes_on_the_results": {"notes": ["No conductivity was calculated, since the Boltzmann equation needs every phonon to be real.", "There are imaginary modes at 1 of the 8 wavevectors that were calculated. The lowest calculated mode is 16i cm⁻¹ at q = (0, 0, 1/2). It has 70% of its kinetic energy on In, 16% on Ge and 14% on S, and moves the atoms mostly along b. So the crystal, as calculated, would probably distort at 0 K, unless zero-point motion prevents it. Heat can make such a structure stable, which harmonic phonons can't show."]}, "run_times": {"this_property": ["Our DFT code, r²SCAN+rVV10 single point, 92 runs: from 11 s (16 atoms, 128 k-points) to 3.2 min (32 atoms, 192 k-points) on 16 vCPUs, summing to 92 min.", "phonopy, phonon spectrum and thermal properties from given force constants (16 atoms): 2 s on 4 vCPUs (AMD EPYC).", "phonopy, phonon density of states from given force constants (16 atoms): 1 s on 4 vCPUs (AMD EPYC).", "Together these used 25 vCPU-hours."]}}